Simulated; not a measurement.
{"formula": "YMgAl", "space_group": "P-62m", "property": "optical response and colour of a metal", "method": {"name": "r²SCAN", "program": "dft", "known_error": "In our tests on 21 metals, its reflectance near 633 nm missed the measured one by 4 percentage points in the median, but by 19 to 28 in copper, TiN and AuAl₂, and in an earlier test by 38 in VN."}, "notes": ["The spectrum is that of independent particles, without local fields or spin–orbit coupling. The free electrons' damping isn't calculated, but taken as 0.1 eV. The transitions between bands are smeared by 0.1 eV, and their lifetimes, which would smooth peaks and dips, are left out.", "A reflectance is a flat surface's at normal incidence, and the colour is that of its mirror reflection in daylight. They and ε are means over polarisations. The film is free-standing and has that mean ε, and the sunlight is AM1.5G. The sphere is far smaller than the wavelength, and a value for a range is a mean over photon energy. The dip is the lowest clear local minimum from 390 to 750 nm, and its place is only rough.", "The lowest plasmon is taken as the first energy at which ε₁ rises through zero with an ε₂ under 2, or under 5 if that zero is sharp. The strongest peak of energy loss can lie far higher. Over 8 eV ε₁ often grazes zero, so the plasmon can be many eV wide, and another zero could have counted. Its energy hasn't been tested against measurement."], "caution": "The crystal's structure or ground state is in some doubt; see the notes after the results.", "values": {"unscreened_plasma_energy_of_free_electrons_eV": 1.82, "least_unscreened_plasma_energy_over_polarisations_eV": 1.46, "polarisation_of_plasmon_and_onset": "along c", "lowest_plasmon_eV": 12.59, "interband_onset_eV": null, "reflectance_percent": {"450 nm": 56, "550 nm": 64, "633 nm": 61, "650 nm": 62}, "permittivity_at_633_nm": {"ε1": -5.6, "ε2": 23}, "dip_in_reflectance": {"wavelength_nm": 620, "reflectance_percent": 60}, "interband_ε2": {"0.5 eV": 36, "0.75 eV": 44, "1 eV": 42, "1.25 eV": 43, "1.5 eV": 38, "2 eV": 23, "3 eV": 11, "5 eV": 6.0}, "plasmonic_quality_−ε1/ε2_at_633_nm": 0.24, "colour_CIELAB": {"L*": 83, "a*": -4, "b*": 5, "C*": 6}, "sunlight_absorbed_by_an_opaque_piece_percent": 38, "daylight_through_a_10_nm_film_percent": 20, "width_of_hyperbolic_range_eV": 0.0, "absorption_of_a_small_sphere_in_water_um2_per_um3": {"400 to 700 nm": 16, "700 to 1350 nm": 3.4}, "mean_interband_ε2_from_800_to_2500_nm": 42}, "structure": {"cell": {"a": 7.362, "c": 4.551}, "sites": [["Y", "3f", 0.4333, 0, 0], ["Mg", "3g", 0.7591, 0, 0.5], ["Al", "1a", 0, 0, 0], ["Al", "2d", "1/3", "2/3", 0.5]], "relaxed_in": "r²SCAN", "starting_structure": "a calculated one from the Materials Project"}, "ground_state": {"method": "r²SCAN", "program": "dft", "energy_above_hull_meV_per_atom": 0, "magnetic_order": "none"}, "notes_on_the_results": {"notes": ["The free electrons' plasma energy is 1.82 eV (1.5 across c and 2.4 along c). The plasmon is given for light polarised along c, where the crystal conducts best. That polarisation's ε₁ first rises through zero at 0.27 eV, but with an ε₂ of 51 that is too damped to count as a plasmon. The lowest zero that is sharp, or has little loss, is the plasmon at 12.59 eV.", "Up to 8 eV, the mean ε₂ of the transitions between bands has a local peak of 49 at 0.9 eV. For light polarised along c, the ε₂ of the transitions between bands is already over 1 at 0.3 eV, the lowest energy that is looked at, so no onset is given. A clear window, in which it stays under 1 just above the plasmon, is looked for only where the plasmon lies under 5 eV.", "At 633 nm, depending on the polarisation, it reflects 62% across c and 59% along c, a contrast of 2 points by the unrounded values.", "The absorption of a small sphere of it in water has no strong, clear peak between 0.5 and 5 eV, but rises to 88 μm² per μm³ by 5 eV. The sphere's plasmon needs ε₁ near −3.5 and a small ε₂.", "From 1.48 eV to 1.63 eV, ε₁ is negative for one polarisation and positive for another. But to count as hyperbolic it has to be larger in size than ε₂ in both, and no such range is 0.05 eV wide. Within that stretch it comes nearest at 1.60 eV, where ε is −2.9 + 38i across c and 3.6 + 38i along c.", "The remaining notes are on the crystal's structure and ground state.", "Learned potentials relaxed some other structures of this formula and put them higher, and DFT didn't calculate them, so one may still be lower."]}, "run_times": {"this_property": ["r²SCAN single point with independent-particle optics (9 atoms, 360 k-points, 75 empty bands): 14 min on 4 vCPUs (AMD EPYC)."]}}